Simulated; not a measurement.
{"formula": "Lu2CoGa3", "space_group": "P-3m1", "property": "magnetocrystalline anisotropy and orbital moments", "method": {"name": "r²SCAN with spin–orbit coupling, in the projected form, by second variation, summed by tetrahedra, without the spins' canting", "program": "dft", "known_error": "On 20 ferromagnetic metals in our tests, given their measured structures and orders, it had the measured easy direction for 16 and the anisotropy constant within a factor of two for 10, but another order can reverse its sign. r²SCAN has no unique form for spins that can tilt. On 60 random magnets with small cells, in the DFT code but with smearing, older PAW data and coarser k-meshes, the spin–orbit part in its multicollinear form, which we trust less, differed from the projected form's by a median of 21%, and had the other sign for 6."}, "notes": ["These values belong to the calculated collinear order, which may well not be the real one, and another order would have others.", "The remaining notes are on the crystal's structure and ground state.", "A real form can lie above another if it is made at high pressure or temperature. DFT can also misrank two forms, as r²SCAN puts rutile above anatase, and hcp Co above bcc.", "r²SCAN puts the magnetic metals Cr, Fe and Co too low in energy beside many of their compounds, so one that has been made can seem unstable, most of all where that element is among its competing phases.", "r²SCAN can give a metal moments that are too large, or that the real one lacks, and can choose the wrong order."], "caution": "The crystal's structure or ground state is in some doubt; see the notes after the results.", "values": {"anisotropy_constant_MJ_per_m3": 0.049, "anisotropy_energy_meV_per_magnetic_atom": 0.033, "easy_axis": "[110]", "hard_axis": "[−0.08 0.08 1]", "direction_is_clear_of_the_k_point_error": true, "orbital_moments_μB": {"spins along [110]": {"Lu2": -0.002, "Co2": 0.068, "Co1": 0.101}, "spins along [−1 1 −0.42]": {"Lu2": -0.004, "Co2": 0.069, "Co1": 0.097}}}, "structure": {"cell": {"a": 8.627, "c": 6.695}, "sites": [["Lu", "2c", 0, 0, 0.248], ["Lu", "6i", 0.4715, 0.5285, 0.2483], ["Co", "2d", "1/3", "2/3", 0.6006], ["Co", "2d", "1/3", "2/3", 0.9591], ["Ga", "6i", 0.1703, 0.8297, 0.5464], ["Ga", "6i", 0.1719, 0.8281, 0.9505]], "relaxed_in": "r²SCAN", "starting_structure": "a measured one from the Crystallography Open Database"}, "ground_state": {"method": "r²SCAN", "program": "dft", "energy_above_hull_meV_per_atom": 15, "magnetic_order": "antiferromagnetic"}, "notes_on_the_results": {"notes": ["In the calculated order, spins are parallel out to 2.40 Å, and opposed in all of the Co1–Co2 pairs at 4.29 Å and in 1/3 of the Co2–Co2 pairs at 5.01 Å. An element's sites are numbered as they come in the structure. The real crystal's pattern can be another.", "Spin–orbit coupling is added to the collinear state by second variation. In r²SCAN the spin moments within atomic spheres are Lu2 ±0.04 and 0.00; Co2 ±1.05; Co1 ±1.63 μB.", "The easiest direction is [110]. Spins along [−1 1 −0.42] cost 0.0328 meV per magnetic atom more, and along [−0.08 0.08 1], the hardest, 0.1937. The barrier between the first two is K = 0.049 MJ/m³, to within about 0.007 from the k-points and how they are summed.", "In meV per magnetic atom, the energy along [−1 1 −0.42] less that along [110] is made of +0.0341 from spin–orbit coupling in second variation with smearing, −0.0008 from removing the smearing and −0.0005 from the dipolar fields between the atoms (without a sample's shape). Half the change in each element's spin–orbit energy is Lu +0.0306, Co +0.0106, Ga −0.0076. That splits what two elements cause together equally between them, and would add up to the first part if second order were exact.", "Orbital moments are means over a site's atoms, projected on orthogonalised (Löwdin) atomic orbitals, in second variation, and positive where parallel to the atom's spin.", "The dipolar part is summed over the spin density of the run without spin–orbit coupling. It leaves out each atom's field on itself, taking an atom to be all the points that lie nearest to it.", "In its projected form, r²SCAN sees the spin density only along the direction that is being tested, so a tilt of the spins away from that direction has no exchange field. Symmetry lets the spins cant when they lie along some of these directions. The projected form leaves out the energy of that canting, which can exceed the whole anisotropy, and reverse its sign.", "The finest k-mesh has 360 points. The directions' energies are summed on it by tetrahedra, which have no smearing but converge more slowly with the k-mesh. The density, the spin and orbital moments and the elements' shares have a Gaussian smearing of 0.1 eV. The PAW data and the cutoff, of 561 eV, are the defaults of the DFT code.", "The anisotropy is for 0 K, and includes the dipolar energy. We haven't tested the orbital moments against measurements. The anisotropy belongs to the distorted crystal, and can be quite different in space group P6_3/mmc, with which the relaxation began.", "The remaining notes are on the crystal's structure and ground state.", "The crystal's relaxation began in space group P6_3/mmc with 24 atoms in the primitive cell, and didn't keep that symmetry.", "Started from a learned potential's guess instead, DFT relaxes the crystal into another form, with space group P6_3/mmc and 18.15 Å³ per atom, which is 15 meV per atom lower.", "Another structure of this formula, a measured one (COD 1527419) in space group P6_3/mmc, lies 15 meV per atom below the crystal."]}, "run_times": {"this_property": ["r²SCAN single point (48 atoms, 45 k-points, spin-polarised): 3.2 min on 16 vCPUs (Intel Xeon).", "NumPy and SciPy, dipolar sum over the spin density: 57 s on 16 vCPUs (Intel Xeon).", "r²SCAN single point with force-theorem magnetic anisotropy, continued from the converged state (48 atoms, 45 k-points, 360-point k-mesh for the non-self-consistent bands, spin-polarised): 48 min on 16 vCPUs (Intel Xeon).", "Together these used 14 vCPU-hours."]}}